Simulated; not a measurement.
{"film": "amorphous In–Sn–Zn oxide (In:Sn:Zn = 4:1:1)", "defect": "one added H", "series": "Added H atoms in amorphous In–Sn–Zn oxide (In:Sn:Zn = 4:1:1), from site to site", "method": "Plane-wave PAW DFT in our DFT code, at the one k-point (¼, ¼, ¼) and at the film's own fixed lattice. r²SCAN found the structures, with the middle of a smooth cutoff at 330 eV in the searches and then at 540 eV. HSE06, DD-PBE0 and HISS are single points at those structures, at 510 eV. DD-PBE0 has 1/ε∞ = 0.248 of exact exchange, by the film's calculated ε∞, and HISS is a double range-separated hybrid. An even number of electrons was relaxed without spin, and then tested for a lower magnetic state in r²SCAN, but in the hybrids only at saddles with a narrow gap. \"HSE06, relaxed\" is no single point, but has each structure converged again in HSE06. At each charge DFT relaxed starting structures about the site, and for a full shell that stayed there a learned potential proposed more. The lowest form at the site was taken, which needn't be the lowest in the cell. Where hops were searched, it then settled, step by step, into any lower minimum that it reaches with its electrons kept, either over less than 0.2 eV or, if that minimum is no hop away, by a way no higher than its lowest hop. Values are for the settled form unless they say otherwise. H was searched throughout one sphere, of radius 3.5 Å about an O, so its forms lie at different places. At +1 it's a hydroxyl. At −1 it was searched as H⁻ on metal, and separately as a hydroxyl beside two electrons that metals trap within 4.2 Å of the H, and a level takes the lower of those in each method unless it says otherwise. That second search mostly began by drawing two metals together as the O between them made way, or by making room for a lone pair on any Sn, Sb or Ge. It had no learned potential, hops or settling, so how fast its form arises is unknown, and charge 0 wasn't started from it. A formation energy has the Fermi level at the conduction edge, counts O from ½O₂ and H from ½H₂ at rest, and has Kumagai and Oba's correction for a charge's images. A level (q/q′) is the Fermi level at which those charges tie. Levels are counted from the same method's conduction edge in the perfect cell, with its atoms at rest, so a negative one is in the gap and a positive one in the band. That edge is at Γ, from a 2×2×2 mesh. Electrons that spread over more than a quarter of the atoms are the band's, and give no value. Atoms' shares and charges, lengths and harmonic wavenumbers are r²SCAN's. A free energy adds the ideal gas and three modes for each atom that comes or goes, and no other change in the film's vibrations or edges. To see whether the glass itself had relaxed, each full shell's form was undone, with any missing O put back in the best of up to 25 holes. A form one hop away wasn't, and may include such a gain. It's the end of one of the lowest few hops, and others may end lower. A metal counts as bonded to O and to H within 2.65 and 2.45 Å for In, 2.6 and 2.35 Å for Sn and 2.5 and 2.25 Å for Zn. A bond to O is broken or made if it passes that by 0.15 Å on both sides. Coordinates are in Å from the O, the vacant site, the H or the middle of two H.", "film's_making": "The film is modelled by 6 cubic and periodic cells of 150 atoms, with no surface and no hydrogen of their own. They're fully oxidised (In at +3, Sn at +4, Zn at +2), so no cation dopes them, and they have no carriers. A learned potential cooled each from a melt, at 30 K/ps from 1,900 to 700 K, at no pressure. Its cations began mixed at random, and cells so small can't show whether they would separate. r²SCAN relaxed the cells to zero pressure, though a cube keeps a shear stress, mostly of 1 to 2 GPa, and aged them: it put a vacancy (neutral, and +2) or a proton at each O, or a hydride beside each metal atom, relaxed, undid that and relaxed again, and kept forms that were over 0.04 eV lower with no O–O or metal–metal bond. A wider search can still find lower ones. A sputtered or ALD film isn't made so, and its structure may differ.", "known_errors": "A random sample of defects was repeated, across some tens of amorphous oxides of In or Sn with various other cations. At the same structures, 34 r²SCAN levels differed in VASP by 0.03 eV, and 70 formation energies by 0.05 (root mean squares; 2 and 4% of the gap). From each method's conduction edge, 136 levels lay on average 0.53 eV higher in r²SCAN than in the RPA with G₀W₀'s edge, and 0.38 higher in HSE06 (20 and 14% of G₀W₀'s gap). DD-PBE0's and HISS's differed from the RPA's by 2 and 4% of it (root mean squares), though their gaps are 19 and 23% wider. None of those was a one-electron level, or that of a hydroxyl's own search. At 16 sites in ten oxides with other cations than In, Ga and Zn, about 50% more starts were added to r²SCAN's search for a hydroxyl at −1. Fourteen kept their energy within 0.05 eV. One came out 0.09 eV higher, and one 0.74 lower, which lowers its level by about a third of r²SCAN's gap. The following tests are of the same methods in amorphous In–Ga–Zn oxides. At 34 sites r²SCAN's search was repeated with twice the effort and another seed. Of their 60 forms, 49 kept their energy within 0.05 eV. Seven came out lower, by up to 0.4 eV (about 30% of r²SCAN's gap), and four higher, by up to 0.75. Forms in five compositions were relaxed again in cells eight times as large, in r²SCAN at the lower cutoff and with no new search. Some bare vacancies then gave their electrons to the band, and fell by 0.4 to 1.5 eV (30% of r²SCAN's gap or more), so the small cell can hold forms that a film wouldn't. They were all three neutral ones whose filled level lay within 0.3 eV of the conduction edge, three of 13 from there to 0.7, and seven of nine at +1 within 0.6, but none of 13 deeper forms. With electrons kept at the defect, 39 levels moved by 0.05 eV (root mean square; 4% of that gap), and 81 formation energies by 0.06, but 20 others, in which more than five atoms move over 0.5 Å, by 0.18 (15%). Those tests were made before the hydroxyl was searched at −1. With about twice the starts its energy stayed within 0.05 eV at 17 of 24 sites, fell at six, by up to 0.3 eV (about 25% of r²SCAN's gap), and rose at one, by 0.4. A site then also starts from the whole cell's other minima, which lowered about one in eight, by a median of 0.3 eV and up to 1.2. Others may be missed by as much. In cells eight times as large, 20 forms with two electrons trapped beside one H were relaxed again too. Five of the nine whose filled level lay over r²SCAN's conduction edge or within 0.3 eV of it gave them to the band, but none of 11 deeper ones. With their electrons kept, their levels moved by 0.05 eV (root mean square; 3% of r²SCAN's gap). With the hydroxyl, 13 r²SCAN levels differed in VASP by 0.02 eV (2% of the gap), and 11 lay on average 0.57 eV over the RPA's, HSE06's 0.36 over, DD-PBE0's 0.04 under and HISS's 0.06 over (19, 12, 1 and 2% of G₀W₀'s gap). The correction for images puts its whole charge at the H, which by a model of two point charges lowers its level by about 0.02 eV.", "lab_check": "Nothing that this method gives for defects in this film has been checked against measurements. Against six measured amorphous oxides with Sn or Mg, HSE06's gaps were on average 31% too narrow, and HISS's and DD-PBE0's 12 and 15% off (root mean squares). What follows is of the same method in oxides of In, Ga and Zn alone. We found no measured thermodynamic level or formation energy of this defect in an amorphous film, so those and their trends with composition are unchecked. r²SCAN and HSE06 make H a shallow donor in crystalline ZnO, In₂O₃ and β-Ga₂O₃, as H or muonium is observed to be, while DD-PBE0 and HISS put its (+1/−1) level 0.3 eV under β-Ga₂O₃'s conduction edge. In dense amorphous InGaZnO₄ each method makes the lowest H⁺ stabler than the lowest H⁻ up to the conduction edge, in all eight cells, and in HSE06 no neutral atom was stable at any of 58 sites, as measured carriers and muons imply. A hydroxyl beside two trapped electrons, which was searched after that check, is stabler than the cell's lowest H⁺ at the edge in one of them in DD-PBE0 and HISS, and in none in r²SCAN or HSE06. With no bar set, H⁻'s filled level there (at the 50 or so sites where it stood out from the valence band) was on average 27% shallower in HSE06 than a measured state that grows with H but may be OH's, and 3 to 6% deeper in HISS and DD-PBE0. Five of hydrogen's harmonic wavenumbers in crystalline ZnO and In₂O₃ were 5.3% from measured ones in r²SCAN (root mean square, with the stretches' anharmonicity taken out), which just misses our bar of 5%. HSE06's gap of amorphous InGaZnO₄ is 21% under measured ones, and DD-PBE0's and HISS's are 8 to 9% over.", "cell": {"atoms": "In40 Sn10 Zn10 O90", "side_Å": 12.47, "film's_density_g/cm³": 6.72}, "site": "cell 6, site 130, an O that was chosen at random, apart from its cell's others", "cell's_gap_eV": {"r²SCAN": 1.08, "HSE06": 2.05, "DD-PBE0": 2.72, "HISS": 2.98, "HSE06, relaxed": 2.11}, "calculated_static_permittivity_in_the_correction": 15.4, "charges": [{"charge": "+1", "starting_structures": "54, of which 8 went to another place or bonding", "hydrogen_is": "a hydroxyl", "hydrogen": [{"nearest_O_Å": 0.984, "next_O_Å": 2.02, "between_those_O_Å": 2.7, "nearest_O's_metals": "In at 2.19 Å (5 O), In at 2.24 Å (6 O), In at 2.26 Å (5 O)", "Bader_charge_e": 0.61}], "from_the_chosen_site_Å": 4.8, "film's_change": {"furthest_move": "O by 0.55 Å", "move_over_0.5_Å": "1 O"}, "atoms_within_3.5_Å_xyz": "H 0.00 0.00 0.00; O 0.07 0.80 -0.56; O -0.58 0.03 1.94; In -0.74 1.96 1.11; In 2.10 0.55 -1.48; In -1.10 0.44 -2.46; O -0.52 -2.65 0.56; O 2.18 -1.58 -0.99; O 2.83 1.33 0.40; O 0.84 -0.22 -3.08; O -2.09 -1.39 -2.06; O -2.54 1.61 -1.32; O 2.30 -1.38 2.00; In -1.13 -2.03 2.46; In 1.57 -2.98 0.53", "H's_wavenumbers_cm⁻¹": [3442, 993, 830], "formation_energy_eV": {"r²SCAN": -1.07, "HSE06": -0.96, "DD-PBE0": -0.66, "HISS": -0.6, "HSE06, relaxed": -0.93}, "of_which_the_images'_correction_in_r²SCAN_eV": 0.1, "a_lower_form_one_hop_away": {"hop": "the proton moves to another O", "barrier_in_r²SCAN_eV": 0.25, "formation_energy_eV": {"r²SCAN": -1.68, "HSE06": -1.53, "DD-PBE0": -1.24, "HISS": -1.16, "HSE06, relaxed": -1.5}}, "to_add_for_a_free_energy_eV": {"for its H, against 0.05 bar of H₂": {"100 °C": 0.44}}}, {"charge": "0", "searched_without": "any start from the hydroxyl beside trapped electrons, which with one electron may be a form too, and the lowest", "starting_structures": "2, of which 2 gave electrons to the conduction band", "no_form": "r²SCAN found none here, and the hybrids weren't tried."}, {"charge": "−1", "searched_as": "H⁻ on metal", "starting_structures": "45, of which 25 gave electrons to the conduction band", "hydrogen_is": "H on metal", "hydrogen": [{"nearest_O_Å": 2.289, "its_metals": "Zn at 1.59 Å (4 O), In at 2.11 Å (5 O), In at 2.33 Å (5 O)", "Bader_charge_e": -0.43}], "from_the_chosen_site_Å": 2.63, "film's_change": {"furthest_move": "O by 1.08 Å", "move_over_0.5_Å": "1 O", "bonds_broken": "1 Zn–O", "bonds_made": "1 In–O and 1 Sn–O"}, "atoms_within_3.5_Å_xyz": "H 0.00 0.00 0.00; Zn -0.26 1.37 0.76; In 0.62 -2.00 -0.26; O -1.60 -1.60 0.35; In -0.52 0.50 -2.22; O 1.59 0.46 -1.94; O 1.78 -1.28 1.32; O -0.93 2.20 -1.04; O -0.22 -1.59 -2.14; O 1.57 2.30 0.53; O -1.89 2.00 1.75; O 0.51 1.56 2.82; In 1.17 -0.54 3.13", "H's_wavenumbers_cm⁻¹": [1738, 737, 634], "highest_filled_Kohn–Sham_level_with_over_8%_on_H,_where_near_or_over_the_valence_edge_eV": {"r²SCAN": -0.54, "HSE06": -1.34, "DD-PBE0": -2.01, "HISS": -2.13, "HSE06, relaxed": -1.4}, "formation_energy_eV": {"r²SCAN": 1.67, "HSE06": 1.55, "DD-PBE0": 1.25, "HISS": 1.08, "HSE06, relaxed": 1.51}, "of_which_the_images'_correction_in_r²SCAN_eV": 0.09, "a_lower_form_one_hop_away": {"hop": "H moves among the metals", "barrier_in_r²SCAN_eV": 0.39, "formation_energy_eV": {"r²SCAN": 1.55, "HSE06": 1.52, "DD-PBE0": 1.22, "HISS": 1.23, "HSE06, relaxed": 1.49}}, "to_add_for_a_free_energy_eV": {"for its H, against 0.05 bar of H₂": {"100 °C": 0.31, "250 °C": 0.43}}}, {"charge": "−1", "searched_as": "a hydroxyl beside two trapped electrons", "starting_structures": "134, of which 116 gave electrons to the conduction band, 4 went to another place or bonding and 4 trapped their charge elsewhere in the film. The structure given was relaxed from a minimum of another search in this cell", "hydrogen_is": "a hydroxyl", "hydrogen": [{"nearest_O_Å": 0.981, "next_O_Å": 2.05, "between_those_O_Å": 2.99, "nearest_O's_metals": "Sn at 2.23 Å (6 O), In at 2.25 Å (6 O)", "Bader_charge_e": 0.57}], "trapped_electrons": {"of_the_highest_filled_level": "In with 4 O has 16% (and gains 0.53 e), In with 4 O has 13% (and gains 0.43 e)", "closest_of_those_metals": "In–In at 2.77 Å, against 3.40 in the perfect film"}, "from_the_chosen_site_Å": 3.33, "film's_change": {"furthest_move": "O by 1.32 Å", "move_over_0.5_Å": "7 O and 4 In", "bonds_broken": "5 In–O", "bonds_made": "6 In–O, 1 Sn–O and 1 Zn–O"}, "atoms_within_3.5_Å_xyz": "H 0.00 0.00 0.00; O -0.54 0.75 -0.32; O 0.62 -1.92 0.36; O 1.96 0.79 1.09; In -1.25 -1.59 1.31; In 0.26 0.77 -2.42; Sn 0.69 2.44 0.44; O -0.06 -0.73 2.78; O 1.54 2.18 -1.40; O -2.59 -1.51 -0.46; O -0.19 -1.27 -2.77; In 1.85 -1.30 2.07; In 1.30 -2.30 -1.66; O 2.30 -0.43 -2.11; In -3.22 0.59 -0.34; O -0.43 2.59 2.07; O -2.77 -0.16 1.97; In 3.20 0.92 -0.71", "H's_wavenumbers_cm⁻¹": [3442, 1036, 831], "trapped_electrons'_Kohn–Sham_level_eV": {"r²SCAN": 0.22, "HSE06": -0.18, "DD-PBE0": -0.8, "HISS": -0.57, "HSE06, relaxed": -0.44}, "formation_energy_eV": {"r²SCAN": 1.5, "HSE06": 1.38, "DD-PBE0": 1.1, "HISS": 1.35, "HSE06, relaxed": 1.3}, "of_which_the_images'_correction_in_r²SCAN_eV": 0.05, "relaxed_at_+1,_in_r²SCAN_at_the_lower_cutoff": {"over_the_form_given_at_+1_eV": 1.28, "film's_furthest_atom_from_its_first_place_Å": 1.31}}], "level_(+1/−1)_from_the_conduction_edge_eV": {"r²SCAN": 1.29, "HSE06": 1.17, "DD-PBE0": 0.88, "HISS": 0.84, "HSE06, relaxed": 1.12}, "that_level_with_each_form_at_−1_eV": {"searched as H⁻ on metal": {"r²SCAN": 1.37, "HSE06": 1.25, "DD-PBE0": 0.96, "HISS": 0.84, "HSE06, relaxed": 1.22}, "searched as a hydroxyl beside two trapped electrons": {"r²SCAN": 1.29, "HSE06": 1.17, "DD-PBE0": 0.88, "HISS": 0.98, "HSE06, relaxed": 1.12}}, "that_level_with_the_lower_forms_one_hop_away_eV": {"r²SCAN": 1.59, "HSE06": 1.45, "DD-PBE0": 1.17, "HISS": 1.2, "HSE06, relaxed": 1.4}, "stable_charge_at_the_conduction_edge,_before_any_hop": {"r²SCAN": "+1", "HSE06": "+1", "DD-PBE0": "+1", "HISS": "+1", "HSE06, relaxed": "+1"}, "those_methods_agree_on_it": true, "notes": ["At charge +1, it settled outside the places or the bonding that were searched, and the values are for where it went.", "In the first form at −1, the film doesn't go back once the defect is undone, but in r²SCAN stays 0.16 eV over where it began.", "In the second form at −1, in r²SCAN and HSE06, the highest filled level lies over the conduction edge or within 0.3 eV of it, so in a larger cell the band may take its electrons.", "In the second form at −1, the film doesn't go back once the defect is undone, but in r²SCAN stays 0.30 eV over where it began."], "note_on_the_runs": "A run of rough relaxations has up to four, with the time of all and the steps of the longest.", "run_times": ["rough r²SCAN relaxations of a search, in our DFT code, 69 runs (150 to 151 atoms): 61 to 2,321 s each on 4 vCPUs (AMD EPYC, AMD EPYC 9755, Intel Xeon).", "relaxations with a learned potential, and not DFT, 2 runs (151 atoms): 6 s each on one shared H100.", "r²SCAN relaxation and single point, in our DFT code, 6 runs (150 to 151 atoms): 142 to 626 s each on 8 vCPUs (AMD EPYC, AMD EPYC 9755, Intel Xeon).", "single points in HSE06, DD-PBE0, HISS, with the search for lower states, in our DFT code, 4 runs (150 to 151 atoms): 36 to 74 s each on one H100.", "HSE06 relaxation and single point, in our DFT code, 4 runs (150 to 151 atoms): 20 to 38 s each on one H100.", "r²SCAN force constants by finite differences, in our DFT code, 3 runs (151 atoms): 219 to 398 s each on 8 vCPUs (AMD EPYC, AMD EPYC 9755).", "the molecule H₂ in each method, in our DFT code (2 atoms): 56 s on one H200.", "single points in r²SCAN, HSE06, DD-PBE0, HISS, with the search for lower states, in our DFT code (150 atoms): 2,553 s on 32 vCPUs (AMD EPYC).", "single points in HSE06, with the search for lower states, in our DFT code (150 atoms): 931 s on 32 vCPUs (AMD EPYC 9755)."]}